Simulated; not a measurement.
{"formula": "La2Ru2Cu", "space_group": "C2/c", "property": "Mössbauer parameters", "of": {"nucleus": "99Ru"}, "method": {"name": "r²SCAN", "program": "dft", "known_error": "In our tests its isomer shifts missed 11 measured ones by 0.06 mm/s on average, of a range of 1.9."}, "notes": ["The parameters are for atoms at rest. Velocities are for the γ ray of 89.4 keV. The coupling is eQVzz, for the excited level's tabulated quadrupole moment Q of +231 mb (Stone, IAEA, INDC(NDS)-0833, 2021).", "The isomer shift is against Ru metal, from the density at the nucleus by a straight line that is fitted to the measured shifts of 11 sites. Four of those are complex ions, which we calculated in salts of our own choice. We haven't compared this nucleus's calculated couplings with measured ones."], "structure": {"cell": {"a": 9.361, "b": 5.508, "c": 8.504, "beta": 104.66}, "sites": [["La", "8f", 0.1417, 0.1687, 0.1421], ["Ru", "8f", 0.1412, 0.3825, 0.5149], ["Cu", "4e", 0, 0.6348, 0.25]], "relaxed_in": "r²SCAN", "starting_structure": "a calculated one from the Alexandria database"}, "values": {"sites": {"Ru": {"isomer_shift_mm_per_s": 0.07, "quadrupole_coupling_mm_per_s": 0.49, "Vzz_1e21_V_per_m2": 6.28, "asymmetry": 0.46, "Vzz_axis": "at 65° to its shortest bond (to Ru)"}}}, "ground_state": {"method": "r²SCAN", "program": "dft", "energy_above_hull_meV_per_atom": 77, "magnetic_order": "none"}, "notes_on_the_results": {"notes": ["By Löwdin's projections, Ru's d orbitals hold 7.49 electrons, and dxy + dx²−y² − (dxz + dyz)/2 − dz² is −0.20, with z along the axis of Vzz. These counts move charge from anions to cations, so they compare only between sites with like neighbours, and to about 0.03 electron. A positive imbalance makes Vzz more positive, but uneven p orbitals, which aren't counted, often outweigh it."]}, "run_times": {"this_property": ["r²SCAN single point with electric field gradients, 2 runs (10 atoms): 37 s (918 k-points) and 72 s (1,800 k-points) on 16 vCPUs (Intel Xeon).", "r²SCAN single point (10 atoms, 405 k-points): 25 s on 16 vCPUs (AMD EPYC).", "Together these used 36 vCPU-minutes."]}}